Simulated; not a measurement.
{"material": "amorphous Ti₀.₈Zr₀.₂O₁.₂₂N₀.₅₂ on 4H-SiC", "family": "amorphous insulators on GaN and silicon carbide", "design": {"channel": "4H-SiC", "host": "Ti", "guest": "Zr", "share": 0.2, "nitrogen": 0.3}, "what": "one periodic stack of amorphous Ti₀.₈Zr₀.₂O₁.₂₂N₀.₅₂ and 4H-SiC(0001), with two interfaces", "formula": "Ti29Zr7C120H24N22O51Si120", "method": "Quenched from the melt with the learned potential PET-MAD, and partly relaxed in r²SCAN with the channel's inner planes held. The barriers use this stack's line-up, HSE06 edges for the channel, and dielectric-dependent PBE0 edges for the vibrating glass. The channel is two mirrored halves, whose backs are capped with hydrogen and face each other across a gap.", "check_against_measurements": {"summary": "Barriers for holes were compared with 18 photoemission values from three groups, mostly of simple oxides on GaN. A change of insulator within one group's values was 0.63 eV off, against 1.03 eV for predicting no change, but among the metal oxides alone it was hardly better than predicting no change. Barriers for electrons failed the same check (1.6 eV off, no better than no change), and oxynitrides, the interface's own dipole and the other properties are unchecked.", "properties": {"barrier for holes": {"bar": "missed, with an error in a change of 0.63 eV, where 0.5 was allowed and predicting no change gives 1.03", "least_change_taken_as_resolved": "0.65 eV"}}, "failed": {"barrier for electrons": "an error in a change of 1.63 eV, against a bar of 0.50 and 1.60 for predicting no change"}}, "known_limit": "Against 12 measured cases on GaN and SiC, ten of this method's conduction edges were within about 0.8 eV, as often high as low. MgO's was about 3 eV too low, and that of an oxide of Al and Ti 1.5 eV too high. So a change in the barrier for electrons between insulators was no better than predicting none.", "caveats": ["By our own rule, a cell is partly crystallised if its cations' strongest Bragg peak is over half a perfect crystal's. Glassy ones have 0.15 to 0.4 of it, and some lie between.", "The hybrid's gaps of these glasses can miss those of real films by about 2 eV either way. Silica's is 9.9 eV against a measured 8.9 (Afanas'ev and Stesmans, 2000), and MgO's barriers on GaN are 2.3 eV for holes and 0.1 for electrons, against a measured 1.2 and 2.8 (Supardan and colleagues, 2019)."], "quench_ps": 13.8, "partly_crystallised": false, "strongest_bragg_peak_of_the_cations": 0.24, "barriers_ev": {"electrons": -0.738, "holes": 0.877}, "r2scan_gap_at_one_k_point_ev": 1.857, "largest_force_left_ev_angstrom": 0.119, "structure_from_learned_potential": {"lattice_angstrom": [[9.228, 5.328, 0.0], [-9.228, 5.328, 0.0], [0.0, 0.0, 43.212]], "sites_fractional": [["Si", 0.9926, 0.4996, 0.6329], ["Si", 0.1656, 0.8361, 0.6343], ["Si", 0.9969, 0.0026, 0.6351], ["Si", 0.165, 0.3395, 0.635], ["Si", 0.3307, 0.6715, 0.6343], ["Si", 0.334, 0.1711, 0.6336], ["Si", 0.4973, 0.5033, 0.6366], ["Si", 0.6649, 0.8358, 0.6353], ["Si", 0.4988, 0.0046, 0.6335], ["Si", 0.6644, 0.3381, 0.6335], ["Si", 0.8318, 0.6705, 0.637], ["Si", 0.8293, 0.1663, 0.6342], ["C", 0.1623, 0.6677, 0.6196], ["C", 0.3314, 0.0021, 0.6193], ["C", 0.1642, 0.1703, 0.6209], ["C", 0.3322, 0.5042, 0.6203], ["C", 0.4991, 0.837, 0.6201], ["C", 0.4992, 0.3386, 0.6194], ["C", 0.665, 0.6688, 0.6212], ["C", 0.8311, 0.0009, 0.6197], ["C", 0.6649, 0.1705, 0.6196], ["C", 0.8299, 0.5046, 0.6197], ["C", 0.9986, 0.8359, 0.6209], ["C", 0.9969, 0.334, 0.6199], ["Si", 0.1659, 0.6669, 0.5759], ["Si", 0.3329, 0.0002, 0.5758], ["Si", 0.166, 0.1673, 0.5764], ["Si", 0.3334, 0.5007, 0.5764], ["Si", 0.5001, 0.8338, 0.5762], ["Si", 0.5, 0.3348, 0.576], ["Si", 0.6664, 0.6667, 0.5769], ["Si", 0.833, 0.9997, 0.5761], ["Si", 0.6662, 0.1672, 0.5759], ["Si", 0.8325, 0.5013, 0.576], ["Si", 0.9994, 0.8335, 0.5766], ["Si", 0.9997, 0.3332, 0.576], ["C", 0.1667, 0.5, 0.5615], ["C", 0.3333, 0.8333, 0.5615], ["C", 0.1667, 1.0, 0.5615], ["C", 0.3333, 0.3333, 0.5615], ["C", 0.5, 0.6667, 0.5615], ["C", 0.5, 0.1667, 0.5615], ["C", 0.6667, 0.5, 0.5615], ["C", 0.8333, 0.8333, 0.5615], ["C", 0.6667, 1.0, 0.5615], ["C", 0.8333, 0.3333, 0.5615], ["C", 0.0, 0.6667, 0.5615], ["C", 0.0, 0.1667, 0.5615], ["Si", 0.1667, 0.5, 0.5177], ["Si", 0.3333, 0.8333, 0.5177], ["Si", 0.1667, 1.0, 0.5177], ["Si", 0.3333, 0.3333, 0.5177], ["Si", 0.5, 0.6667, 0.5177], ["Si", 0.5, 0.1667, 0.5177], ["Si", 0.6667, 0.5, 0.5177], ["Si", 0.8333, 0.8333, 0.5177], ["Si", 0.6667, 1.0, 0.5177], ["Si", 0.8333, 0.3333, 0.5177], ["Si", 0.0, 0.6667, 0.5177], ["Si", 0.0, 0.1667, 0.5177], ["C", 0.1667, 0.6667, 0.5031], ["C", 0.3333, 0.0, 0.5031], ["C", 0.1667, 0.1667, 0.5031], ["C", 0.3333, 0.5, 0.5031], ["C", 0.5, 0.8333, 0.5031], ["C", 0.5, 0.3333, 0.5031], ["C", 0.6667, 0.6667, 0.5031], ["C", 0.8333, 0.0, 0.5031], ["C", 0.6667, 0.1667, 0.5031], ["C", 0.8333, 0.5, 0.5031], ["C", 0.0, 0.8333, 0.5031], ["C", 0.0, 0.3333, 0.5031], ["Si", 0.1667, 0.6667, 0.4594], ["Si", 0.3333, 0.0, 0.4594], ["Si", 0.1667, 0.1667, 0.4594], ["Si", 0.3333, 0.5, 0.4594], ["Si", 0.5, 0.8333, 0.4594], ["Si", 0.5, 0.3333, 0.4594], ["Si", 0.6667, 0.6667, 0.4594], ["Si", 0.8333, 0.0, 0.4594], ["Si", 0.6667, 0.1667, 0.4594], ["Si", 0.8333, 0.5, 0.4594], ["Si", 0.0, 0.8333, 0.4594], ["Si", 0.0, 0.3333, 0.4594], ["C", 1.0, 0.5, 0.4449], ["C", 0.1667, 0.8333, 0.4449], ["C", 0.0, 0.0, 0.4449], ["C", 0.1667, 0.3333, 0.4449], ["C", 0.3333, 0.6667, 0.4449], ["C", 0.3333, 0.1667, 0.4449], ["C", 0.5, 0.5, 0.4449], ["C", 0.6667, 0.8333, 0.4449], ["C", 0.5, 1.0, 0.4449], ["C", 0.6667, 0.3333, 0.4449], ["C", 0.8333, 0.6667, 0.4449], ["C", 0.8333, 0.1667, 0.4449], ["Si", 1.0, 0.5, 0.4011], ["Si", 0.1667, 0.8333, 0.4011], ["Si", 0.0, 0.0, 0.4011], ["Si", 0.1667, 0.3333, 0.4011], ["Si", 0.3333, 0.6667, 0.4011], ["Si", 0.3333, 0.1667, 0.4011], ["Si", 0.5, 0.5, 0.4011], ["Si", 0.6667, 0.8333, 0.4011], ["Si", 0.5, 1.0, 0.4011], ["Si", 0.6667, 0.3333, 0.4011], ["Si", 0.8333, 0.6667, 0.4011], ["Si", 0.8333, 0.1667, 0.4011], ["C", 0.1667, 0.6667, 0.3865], ["C", 0.3333, 0.0, 0.3865], ["C", 0.1667, 0.1667, 0.3865], ["C", 0.3333, 0.5, 0.3865], ["C", 0.5, 0.8333, 0.3865], ["C", 0.5, 0.3333, 0.3865], ["C", 0.6667, 0.6667, 0.3865], ["C", 0.8333, 0.0, 0.3865], ["C", 0.6667, 0.1667, 0.3865], ["C", 0.8333, 0.5, 0.3865], ["C", 0.0, 0.8333, 0.3865], ["C", 0.0, 0.3333, 0.3865], ["H", 0.1667, 0.6667, 0.3618], ["H", 0.3333, 0.0, 0.3618], ["H", 0.1667, 0.1667, 0.3618], ["H", 0.3333, 0.5, 0.3618], ["H", 0.5, 0.8333, 0.3618], ["H", 0.5, 0.3333, 0.3618], ["H", 0.6667, 0.6667, 0.3618], ["H", 0.8333, 0.0, 0.3618], ["H", 0.6667, 0.1667, 0.3618], ["H", 0.8333, 0.5, 0.3618], ["H", 0.0, 0.8333, 0.3618], ["H", 0.0, 0.3333, 0.3618], ["Si", 0.0005, 0.5041, 0.0001], ["Si", 0.1695, 0.8358, 0.0008], ["Si", 0.9967, 0.9999, 0.9988], ["Si", 0.165, 0.3321, 0.9988], ["Si", 0.3312, 0.6644, 0.9999], ["Si", 0.3334, 0.1653, 0.0], ["Si", 0.498, 0.5017, 0.9997], ["Si", 0.6651, 0.8332, 0.9992], ["Si", 0.5022, 0.0039, 0.0008], ["Si", 0.6668, 0.3353, 0.0007], ["Si", 0.8325, 0.6699, 0.0009], ["Si", 0.8374, 0.171, 0.9983], ["C", 0.167, 0.6683, 0.0152], ["C", 0.3348, 0.0021, 0.0154], ["C", 0.1653, 0.1652, 0.0135], ["C", 0.3306, 0.4979, 0.0147], ["C", 0.4995, 0.834, 0.0138], ["C", 0.4986, 0.3338, 0.014], ["C", 0.6654, 0.6678, 0.0146], ["C", 0.8317, 0.0011, 0.0137], ["C", 0.6701, 0.1697, 0.014], ["C", 0.833, 0.5026, 0.015], ["C", 0.0008, 0.8358, 0.0139], ["C", 0.0015, 0.3364, 0.0138], ["Si", 0.1668, 0.6668, 0.0584], ["Si", 0.3336, 0.0005, 0.0586], ["Si", 0.1663, 0.1663, 0.0578], ["Si", 0.3325, 0.4993, 0.0581], ["Si", 0.5, 0.8333, 0.058], ["Si", 0.4995, 0.3335, 0.0581], ["Si", 0.6663, 0.6669, 0.0583], ["Si", 0.8329, 0.0002, 0.0578], ["Si", 0.6678, 0.1673, 0.058], ["Si", 0.8333, 0.5005, 0.0585], ["Si", 0.0001, 0.834, 0.0581], ["Si", 0.0005, 0.334, 0.0578], ["C", 0.1667, 0.5, 0.0727], ["C", 0.3333, 0.8333, 0.0727], ["C", 0.1667, 1.0, 0.0727], ["C", 0.3333, 0.3333, 0.0727], ["C", 0.5, 0.6667, 0.0727], ["C", 0.5, 0.1667, 0.0727], ["C", 0.6667, 0.5, 0.0727], ["C", 0.8333, 0.8333, 0.0727], ["C", 0.6667, 1.0, 0.0727], ["C", 0.8333, 0.3333, 0.0727], ["C", 0.0, 0.6667, 0.0727], ["C", 0.0, 0.1667, 0.0727], ["Si", 0.1667, 0.5, 0.1165], ["Si", 0.3333, 0.8333, 0.1165], ["Si", 0.1667, 1.0, 0.1165], ["Si", 0.3333, 0.3333, 0.1165], ["Si", 0.5, 0.6667, 0.1165], ["Si", 0.5, 0.1667, 0.1165], ["Si", 0.6667, 0.5, 0.1165], ["Si", 0.8333, 0.8333, 0.1165], ["Si", 0.6667, 1.0, 0.1165], ["Si", 0.8333, 0.3333, 0.1165], ["Si", 0.0, 0.6667, 0.1165], ["Si", 0.0, 0.1667, 0.1165], ["C", 0.1667, 0.6667, 0.1311], ["C", 0.3333, 0.0, 0.1311], ["C", 0.1667, 0.1667, 0.1311], ["C", 0.3333, 0.5, 0.1311], ["C", 0.5, 0.8333, 0.1311], ["C", 0.5, 0.3333, 0.1311], ["C", 0.6667, 0.6667, 0.1311], ["C", 0.8333, 0.0, 0.1311], ["C", 0.6667, 0.1667, 0.1311], ["C", 0.8333, 0.5, 0.1311], ["C", 0.0, 0.8333, 0.1311], ["C", 0.0, 0.3333, 0.1311], ["Si", 0.1667, 0.6667, 0.1748], ["Si", 0.3333, 0.0, 0.1748], ["Si", 0.1667, 0.1667, 0.1748], ["Si", 0.3333, 0.5, 0.1748], ["Si", 0.5, 0.8333, 0.1748], ["Si", 0.5, 0.3333, 0.1748], ["Si", 0.6667, 0.6667, 0.1748], ["Si", 0.8333, 0.0, 0.1748], ["Si", 0.6667, 0.1667, 0.1748], ["Si", 0.8333, 0.5, 0.1748], ["Si", 0.0, 0.8333, 0.1748], ["Si", 0.0, 0.3333, 0.1748], ["C", 1.0, 0.5, 0.1892], ["C", 0.1667, 0.8333, 0.1892], ["C", 0.0, 0.0, 0.1892], ["C", 0.1667, 0.3333, 0.1892], ["C", 0.3333, 0.6667, 0.1892], ["C", 0.3333, 0.1667, 0.1892], ["C", 0.5, 0.5, 0.1892], ["C", 0.6667, 0.8333, 0.1892], ["C", 0.5, 1.0, 0.1892], ["C", 0.6667, 0.3333, 0.1892], ["C", 0.8333, 0.6667, 0.1892], ["C", 0.8333, 0.1667, 0.1892], ["Si", 1.0, 0.5, 0.2331], ["Si", 0.1667, 0.8333, 0.2331], ["Si", 0.0, 0.0, 0.2331], ["Si", 0.1667, 0.3333, 0.2331], ["Si", 0.3333, 0.6667, 0.2331], ["Si", 0.3333, 0.1667, 0.2331], ["Si", 0.5, 0.5, 0.2331], ["Si", 0.6667, 0.8333, 0.2331], ["Si", 0.5, 1.0, 0.2331], ["Si", 0.6667, 0.3333, 0.2331], ["Si", 0.8333, 0.6667, 0.2331], ["Si", 0.8333, 0.1667, 0.2331], ["C", 0.1667, 0.6667, 0.2477], ["C", 0.3333, 0.0, 0.2477], ["C", 0.1667, 0.1667, 0.2477], ["C", 0.3333, 0.5, 0.2477], ["C", 0.5, 0.8333, 0.2477], ["C", 0.5, 0.3333, 0.2477], ["C", 0.6667, 0.6667, 0.2477], ["C", 0.8333, 0.0, 0.2477], ["C", 0.6667, 0.1667, 0.2477], ["C", 0.8333, 0.5, 0.2477], ["C", 0.0, 0.8333, 0.2477], ["C", 0.0, 0.3333, 0.2477], ["H", 0.1667, 0.6667, 0.2724], ["H", 0.3333, 0.0, 0.2724], ["H", 0.1667, 0.1667, 0.2724], ["H", 0.3333, 0.5, 0.2724], ["H", 0.5, 0.8333, 0.2724], ["H", 0.5, 0.3333, 0.2724], ["H", 0.6667, 0.6667, 0.2724], ["H", 0.8333, 0.0, 0.2724], ["H", 0.6667, 0.1667, 0.2724], ["H", 0.8333, 0.5, 0.2724], ["H", 0.0, 0.8333, 0.2724], ["H", 0.0, 0.3333, 0.2724], ["N", 0.6875, 0.288, 0.7295], ["N", 0.2126, 0.6507, 0.7928], ["Ti", 0.6007, 0.3783, 0.7561], ["Ti", 0.3269, 0.3166, 0.6956], ["N", 0.7038, 0.5441, 0.7289], ["Ti", 0.9244, 0.6766, 0.8802], ["O", 0.8977, 0.5215, 0.8462], ["Zr", 0.1276, 0.0485, 0.8727], ["O", 0.4425, 0.5429, 0.8451], ["O", 0.5769, 0.0876, 0.7973], ["O", 0.0978, 0.8043, 0.8503], ["Ti", 0.0642, 0.6422, 0.8241], ["N", 0.9459, 0.6499, 0.794], ["O", 0.8158, 0.1495, 0.6715], ["O", 0.5106, 0.6641, 0.7348], ["N", 0.998, 0.5239, 0.9604], ["O", 0.987, 0.9967, 0.6736], ["N", 0.3515, 0.188, 0.6727], ["N", 0.3254, 0.654, 0.9605], ["Ti", 0.3827, 0.051, 0.8064], ["O", 0.1524, 0.3002, 0.8406], ["N", 0.3953, 0.8855, 0.8346], ["N", 0.1899, 0.8442, 0.9609], ["O", 0.976, 0.4875, 0.6709], ["O", 0.6477, 0.7177, 0.9042], ["Ti", 0.8057, 0.48, 0.7048], ["O", 0.1596, 0.3098, 0.9606], ["Ti", 0.4791, 0.2187, 0.8694], ["Ti", 0.5554, 0.5416, 0.8766], ["Ti", 0.823, 0.5083, 0.9443], ["O", 0.497, 0.7464, 0.788], ["N", 0.3644, 0.5109, 0.9045], ["N", 0.8342, 0.6737, 0.6778], ["Ti", 0.9488, 0.8515, 0.7024], ["O", 0.577, 0.3949, 0.8457], ["O", 0.7868, 0.53, 0.9047], ["O", 0.4898, 0.3509, 0.8999], ["Ti", 0.0851, 0.254, 0.7534], ["Ti", 0.9887, 0.1744, 0.8169], ["O", 0.0854, 0.6754, 0.9024], ["O", 0.9859, 0.5485, 0.7273], ["O", 0.3362, 0.1584, 0.9611], ["Ti", 0.369, 0.707, 0.8227], ["O", 0.2061, 0.44, 0.7336], ["Ti", 0.7797, 0.0126, 0.7029], ["Ti", 0.8327, 0.8699, 0.9315], ["O", 0.226, 0.6165, 0.8567], ["N", 0.3177, 0.6888, 0.6737], ["Ti", 0.1724, 0.6729, 0.9411], ["Zr", 0.2748, 0.8229, 0.8753], ["Ti", 0.6639, 0.8581, 0.7582], ["Zr", 0.3359, 0.3256, 0.9325], ["Zr", 0.395, 0.3593, 0.8137], ["O", 0.0296, 0.3609, 0.903], ["Ti", 0.6412, 0.0432, 0.8351], ["Ti", 0.761, 0.5057, 0.813], ["Ti", 0.1877, 0.4046, 0.88], ["O", 0.8589, 0.182, 0.9608], ["Ti", 0.332, 0.8514, 0.6948], ["N", 0.9547, 0.8541, 0.8968], ["Ti", 0.4788, 0.6505, 0.937], ["O", 0.085, 0.8737, 0.732], ["O", 0.4904, 0.0086, 0.6722], ["N", 0.4426, 0.2893, 0.7261], ["O", 0.1768, 0.8425, 0.6729], ["O", 0.3788, 0.0207, 0.7237], ["O", 0.8292, 0.6713, 0.9623], ["N", 0.4838, 0.5055, 0.9602], ["N", 0.8448, 0.0161, 0.9075], ["O", 0.5027, 0.0229, 0.9631], ["O", 0.3621, 0.8387, 0.9169], ["Ti", 0.7909, 0.8675, 0.8683], ["O", 0.6677, 0.8385, 0.6735], ["O", 0.6663, 0.34, 0.6718], ["O", 0.1739, 0.1726, 0.7273], ["O", 0.6428, 0.8791, 0.8501], ["O", 0.3075, 0.0364, 0.8969], ["O", 0.3142, 0.4509, 0.7847], ["O", 0.9533, 0.0024, 0.8441], ["O", 0.831, 0.1734, 0.8365], ["O", 0.7727, 0.0041, 0.7862], ["O", 0.6752, 0.3503, 0.9627], ["O", 0.738, 0.3614, 0.7881], ["O", 0.2424, 0.9359, 0.7797], ["Ti", 0.9793, 0.1937, 0.9273], ["Ti", 0.3479, 0.9869, 0.9394], ["N", 0.4893, 0.5034, 0.6768], ["O", 0.5878, 0.1354, 0.8651], ["O", 0.9716, 0.2919, 0.7841], ["N", 0.801, 0.8576, 0.7256], ["Ti", 0.6318, 0.6482, 0.7038], ["Ti", 0.344, 0.606, 0.7616], ["Ti", 0.5142, 0.1903, 0.7009], ["O", 0.9183, 0.1809, 0.7304], ["O", 0.9765, 0.9918, 0.9607], ["O", 0.7548, 0.6773, 0.8554], ["N", 0.4115, 0.2147, 0.7816], ["N", 0.322, 0.1434, 0.8408], ["Ti", 0.28, 0.0965, 0.7474], ["O", 0.602, 0.5024, 0.7919], ["O", 0.0997, 0.1463, 0.7858], ["O", 0.6609, 0.819, 0.9609], ["Zr", 0.7595, 0.1832, 0.7642], ["Zr", 0.1457, 0.5252, 0.6991], ["Zr", 0.0987, 0.7215, 0.7586], ["N", 0.1589, 0.2159, 0.9008], ["N", 0.644, 0.9873, 0.7331], ["O", 0.1723, 0.3576, 0.6735], ["O", 0.2652, 0.7164, 0.7301]]}, "structure_after_r2scan": {"lattice_angstrom": [[9.228, 5.328, 0.0], [-9.228, 5.328, 0.0], [0.0, 0.0, 43.212]], "sites_fractional": [["Si", 0.9944, 0.4971, 0.6329], ["Si", 0.1669, 0.8339, 0.6339], ["Si", 0.9975, 0.0001, 0.6348], ["Si", 0.1666, 0.3367, 0.6348], ["Si", 0.3311, 0.6686, 0.634], ["Si", 0.3355, 0.1684, 0.6333], ["Si", 0.4992, 0.5005, 0.6361], ["Si", 0.6657, 0.8329, 0.6351], ["Si", 0.4994, 0.0013, 0.633], ["Si", 0.6657, 0.3349, 0.6333], ["Si", 0.833, 0.6677, 0.6368], ["Si", 0.8299, 0.1632, 0.6343], ["C", 0.1628, 0.6655, 0.6193], ["C", 0.3324, 0.9998, 0.6191], ["C", 0.1654, 0.1677, 0.6209], ["C", 0.3334, 0.5018, 0.6202], ["C", 0.5001, 0.8344, 0.62], ["C", 0.5006, 0.3359, 0.6192], ["C", 0.6665, 0.6668, 0.621], ["C", 0.832, 0.9986, 0.6196], ["C", 0.6658, 0.1677, 0.6196], ["C", 0.8313, 0.5018, 0.6198], ["C", 0.9996, 0.834, 0.6209], ["C", 0.998, 0.3315, 0.62], ["Si", 0.1659, 0.6664, 0.5759], ["Si", 0.3331, 0.9999, 0.5757], ["Si", 0.1661, 0.1668, 0.5764], ["Si", 0.3337, 0.5004, 0.5764], ["Si", 0.5002, 0.8333, 0.5761], ["Si", 0.5003, 0.3343, 0.5759], ["Si", 0.6666, 0.6663, 0.5768], ["Si", 0.8331, 0.9994, 0.5761], ["Si", 0.6664, 0.1667, 0.5758], ["Si", 0.8327, 0.5008, 0.576], ["Si", 0.9995, 0.8331, 0.5765], ["Si", 0.9998, 0.3326, 0.5761], ["C", 0.1667, 0.5, 0.5615], ["C", 0.3333, 0.8333, 0.5615], ["C", 0.1667, 1.0, 0.5615], ["C", 0.3333, 0.3333, 0.5615], ["C", 0.5, 0.6667, 0.5615], ["C", 0.5, 0.1667, 0.5615], ["C", 0.6667, 0.5, 0.5615], ["C", 0.8333, 0.8333, 0.5615], ["C", 0.6667, 1.0, 0.5615], ["C", 0.8333, 0.3333, 0.5615], ["C", 0.0, 0.6667, 0.5615], ["C", 0.0, 0.1667, 0.5615], ["Si", 0.1667, 0.5, 0.5177], ["Si", 0.3333, 0.8333, 0.5177], ["Si", 0.1667, 1.0, 0.5177], ["Si", 0.3333, 0.3333, 0.5177], ["Si", 0.5, 0.6667, 0.5177], ["Si", 0.5, 0.1667, 0.5177], ["Si", 0.6667, 0.5, 0.5177], ["Si", 0.8333, 0.8333, 0.5177], ["Si", 0.6667, 1.0, 0.5177], ["Si", 0.8333, 0.3333, 0.5177], ["Si", 0.0, 0.6667, 0.5177], ["Si", 0.0, 0.1667, 0.5177], ["C", 0.1667, 0.6667, 0.5031], ["C", 0.3333, 0.0, 0.5031], ["C", 0.1667, 0.1667, 0.5031], ["C", 0.3333, 0.5, 0.5031], ["C", 0.5, 0.8333, 0.5031], ["C", 0.5, 0.3333, 0.5031], ["C", 0.6667, 0.6667, 0.5031], ["C", 0.8333, 0.0, 0.5031], ["C", 0.6667, 0.1667, 0.5031], ["C", 0.8333, 0.5, 0.5031], ["C", 0.0, 0.8333, 0.5031], ["C", 0.0, 0.3333, 0.5031], ["Si", 0.1667, 0.6667, 0.4594], ["Si", 0.3333, 0.0, 0.4594], ["Si", 0.1667, 0.1667, 0.4594], ["Si", 0.3333, 0.5, 0.4594], ["Si", 0.5, 0.8333, 0.4594], ["Si", 0.5, 0.3333, 0.4594], ["Si", 0.6667, 0.6667, 0.4594], ["Si", 0.8333, 0.0, 0.4594], ["Si", 0.6667, 0.1667, 0.4594], ["Si", 0.8333, 0.5, 0.4594], ["Si", 0.0, 0.8333, 0.4594], ["Si", 0.0, 0.3333, 0.4594], ["C", 1.0, 0.5, 0.4449], ["C", 0.1667, 0.8333, 0.4449], ["C", 0.0, 0.0, 0.4449], ["C", 0.1667, 0.3333, 0.4449], ["C", 0.3333, 0.6667, 0.4449], ["C", 0.3333, 0.1667, 0.4449], ["C", 0.5, 0.5, 0.4449], ["C", 0.6667, 0.8333, 0.4449], ["C", 0.5, 1.0, 0.4449], ["C", 0.6667, 0.3333, 0.4449], ["C", 0.8333, 0.6667, 0.4449], ["C", 0.8333, 0.1667, 0.4449], ["Si", 1.0, 0.5, 0.4011], ["Si", 0.1667, 0.8333, 0.4011], ["Si", 0.0, 0.0, 0.4011], ["Si", 0.1667, 0.3333, 0.4011], ["Si", 0.3333, 0.6667, 0.4011], ["Si", 0.3333, 0.1667, 0.4011], ["Si", 0.5, 0.5, 0.4011], ["Si", 0.6667, 0.8333, 0.4011], ["Si", 0.5, 1.0, 0.4011], ["Si", 0.6667, 0.3333, 0.4011], ["Si", 0.8333, 0.6667, 0.4011], ["Si", 0.8333, 0.1667, 0.4011], ["C", 0.1667, 0.6667, 0.3865], ["C", 0.3333, 0.0, 0.3865], ["C", 0.1667, 0.1667, 0.3865], ["C", 0.3333, 0.5, 0.3865], ["C", 0.5, 0.8333, 0.3865], ["C", 0.5, 0.3333, 0.3865], ["C", 0.6667, 0.6667, 0.3865], ["C", 0.8333, 0.0, 0.3865], ["C", 0.6667, 0.1667, 0.3865], ["C", 0.8333, 0.5, 0.3865], ["C", 0.0, 0.8333, 0.3865], ["C", 0.0, 0.3333, 0.3865], ["H", 0.1667, 0.6667, 0.3618], ["H", 0.3333, 0.0, 0.3618], ["H", 0.1667, 0.1667, 0.3618], ["H", 0.3333, 0.5, 0.3618], ["H", 0.5, 0.8333, 0.3618], ["H", 0.5, 0.3333, 0.3618], ["H", 0.6667, 0.6667, 0.3618], ["H", 0.8333, 0.0, 0.3618], ["H", 0.6667, 0.1667, 0.3618], ["H", 0.8333, 0.5, 0.3618], ["H", 0.0, 0.8333, 0.3618], ["H", 0.0, 0.3333, 0.3618], ["Si", 0.0009, 0.5011, 0.0001], ["Si", 0.1704, 0.8334, 0.0003], ["Si", 0.9973, 0.998, 0.9989], ["Si", 0.166, 0.3292, 0.9989], ["Si", 0.3328, 0.6621, 1.0], ["Si", 0.3338, 0.1621, 0.0002], ["Si", 0.4987, 0.499, 0.9998], ["Si", 0.666, 0.8308, 0.999], ["Si", 0.5032, 0.0016, 0.0008], ["Si", 0.6664, 0.3321, 0.0006], ["Si", 0.8327, 0.6675, 0.0007], ["Si", 0.8374, 0.1682, 0.9985], ["C", 0.1677, 0.6661, 0.0149], ["C", 0.3354, 0.9995, 0.0153], ["C", 0.166, 0.1629, 0.0136], ["C", 0.3316, 0.4957, 0.0147], ["C", 0.5007, 0.8323, 0.0137], ["C", 0.499, 0.3313, 0.0141], ["C", 0.6661, 0.6658, 0.0146], ["C", 0.8322, 0.9989, 0.0136], ["C", 0.6707, 0.1677, 0.0141], ["C", 0.8329, 0.5002, 0.0148], ["C", 0.0013, 0.8337, 0.0136], ["C", 0.0022, 0.334, 0.0137], ["Si", 0.1669, 0.6664, 0.0583], ["Si", 0.3335, 0.9998, 0.0586], ["Si", 0.1663, 0.1658, 0.0578], ["Si", 0.3325, 0.4988, 0.0581], ["Si", 0.5002, 0.833, 0.0579], ["Si", 0.4995, 0.333, 0.0581], ["Si", 0.6662, 0.6664, 0.0582], ["Si", 0.8328, 0.9997, 0.0577], ["Si", 0.6678, 0.1669, 0.058], ["Si", 0.8333, 0.5001, 0.0584], ["Si", 0.0003, 0.8336, 0.058], ["Si", 0.0007, 0.3336, 0.0578], ["C", 0.1667, 0.5, 0.0727], ["C", 0.3333, 0.8333, 0.0727], ["C", 0.1667, 1.0, 0.0727], ["C", 0.3333, 0.3333, 0.0727], ["C", 0.5, 0.6667, 0.0727], ["C", 0.5, 0.1667, 0.0727], ["C", 0.6667, 0.5, 0.0727], ["C", 0.8333, 0.8333, 0.0727], ["C", 0.6667, 1.0, 0.0727], ["C", 0.8333, 0.3333, 0.0727], ["C", 0.0, 0.6667, 0.0727], ["C", 0.0, 0.1667, 0.0727], ["Si", 0.1667, 0.5, 0.1165], ["Si", 0.3333, 0.8333, 0.1165], ["Si", 0.1667, 1.0, 0.1165], ["Si", 0.3333, 0.3333, 0.1165], ["Si", 0.5, 0.6667, 0.1165], ["Si", 0.5, 0.1667, 0.1165], ["Si", 0.6667, 0.5, 0.1165], ["Si", 0.8333, 0.8333, 0.1165], ["Si", 0.6667, 1.0, 0.1165], ["Si", 0.8333, 0.3333, 0.1165], ["Si", 0.0, 0.6667, 0.1165], ["Si", 0.0, 0.1667, 0.1165], ["C", 0.1667, 0.6667, 0.1311], ["C", 0.3333, 0.0, 0.1311], ["C", 0.1667, 0.1667, 0.1311], ["C", 0.3333, 0.5, 0.1311], ["C", 0.5, 0.8333, 0.1311], ["C", 0.5, 0.3333, 0.1311], ["C", 0.6667, 0.6667, 0.1311], ["C", 0.8333, 0.0, 0.1311], ["C", 0.6667, 0.1667, 0.1311], ["C", 0.8333, 0.5, 0.1311], ["C", 0.0, 0.8333, 0.1311], ["C", 0.0, 0.3333, 0.1311], ["Si", 0.1667, 0.6667, 0.1748], ["Si", 0.3333, 0.0, 0.1748], ["Si", 0.1667, 0.1667, 0.1748], ["Si", 0.3333, 0.5, 0.1748], ["Si", 0.5, 0.8333, 0.1748], ["Si", 0.5, 0.3333, 0.1748], ["Si", 0.6667, 0.6667, 0.1748], ["Si", 0.8333, 0.0, 0.1748], ["Si", 0.6667, 0.1667, 0.1748], ["Si", 0.8333, 0.5, 0.1748], ["Si", 0.0, 0.8333, 0.1748], ["Si", 0.0, 0.3333, 0.1748], ["C", 1.0, 0.5, 0.1892], ["C", 0.1667, 0.8333, 0.1892], ["C", 0.0, 0.0, 0.1892], ["C", 0.1667, 0.3333, 0.1892], ["C", 0.3333, 0.6667, 0.1892], ["C", 0.3333, 0.1667, 0.1892], ["C", 0.5, 0.5, 0.1892], ["C", 0.6667, 0.8333, 0.1892], ["C", 0.5, 1.0, 0.1892], ["C", 0.6667, 0.3333, 0.1892], ["C", 0.8333, 0.6667, 0.1892], ["C", 0.8333, 0.1667, 0.1892], ["Si", 1.0, 0.5, 0.2331], ["Si", 0.1667, 0.8333, 0.2331], ["Si", 0.0, 0.0, 0.2331], ["Si", 0.1667, 0.3333, 0.2331], ["Si", 0.3333, 0.6667, 0.2331], ["Si", 0.3333, 0.1667, 0.2331], ["Si", 0.5, 0.5, 0.2331], ["Si", 0.6667, 0.8333, 0.2331], ["Si", 0.5, 1.0, 0.2331], ["Si", 0.6667, 0.3333, 0.2331], ["Si", 0.8333, 0.6667, 0.2331], ["Si", 0.8333, 0.1667, 0.2331], ["C", 0.1667, 0.6667, 0.2477], ["C", 0.3333, 0.0, 0.2477], ["C", 0.1667, 0.1667, 0.2477], ["C", 0.3333, 0.5, 0.2477], ["C", 0.5, 0.8333, 0.2477], ["C", 0.5, 0.3333, 0.2477], ["C", 0.6667, 0.6667, 0.2477], ["C", 0.8333, 0.0, 0.2477], ["C", 0.6667, 0.1667, 0.2477], ["C", 0.8333, 0.5, 0.2477], ["C", 0.0, 0.8333, 0.2477], ["C", 0.0, 0.3333, 0.2477], ["H", 0.1667, 0.6667, 0.2724], ["H", 0.3333, 0.0, 0.2724], ["H", 0.1667, 0.1667, 0.2724], ["H", 0.3333, 0.5, 0.2724], ["H", 0.5, 0.8333, 0.2724], ["H", 0.5, 0.3333, 0.2724], ["H", 0.6667, 0.6667, 0.2724], ["H", 0.8333, 0.0, 0.2724], ["H", 0.6667, 0.1667, 0.2724], ["H", 0.8333, 0.5, 0.2724], ["H", 0.0, 0.8333, 0.2724], ["H", 0.0, 0.3333, 0.2724], ["N", 0.6946, 0.2783, 0.729], ["N", 0.2226, 0.6433, 0.7926], ["Ti", 0.6093, 0.3682, 0.7556], ["Ti", 0.3327, 0.3098, 0.6958], ["N", 0.7084, 0.5323, 0.7281], ["Ti", 0.9335, 0.6703, 0.8802], ["O", 0.9078, 0.51, 0.8459], ["Zr", 0.1365, 0.0403, 0.8724], ["O", 0.4574, 0.5331, 0.8457], ["O", 0.5884, 0.0787, 0.7983], ["O", 0.1065, 0.7959, 0.8503], ["Ti", 0.0744, 0.6305, 0.8245], ["N", 0.9564, 0.6404, 0.7941], ["O", 0.8151, 0.1444, 0.6716], ["O", 0.5205, 0.6554, 0.7345], ["N", 0.9985, 0.5199, 0.9602], ["O", 0.9858, 0.992, 0.6734], ["N", 0.3541, 0.1822, 0.6725], ["N", 0.3288, 0.6498, 0.9604], ["Ti", 0.3927, 0.043, 0.8061], ["O", 0.1613, 0.2883, 0.8408], ["N", 0.406, 0.8804, 0.8343], ["N", 0.1915, 0.8381, 0.9604], ["O", 0.9817, 0.4849, 0.671], ["O", 0.6539, 0.7074, 0.9043], ["Ti", 0.8123, 0.4672, 0.7047], ["O", 0.1626, 0.3058, 0.9607], ["Ti", 0.4896, 0.2127, 0.8698], ["Ti", 0.5698, 0.534, 0.8766], ["Ti", 0.8237, 0.5026, 0.9447], ["O", 0.5062, 0.7413, 0.7874], ["N", 0.3617, 0.5028, 0.9052], ["N", 0.8369, 0.6697, 0.6777], ["Ti", 0.9567, 0.8462, 0.7016], ["O", 0.5914, 0.3845, 0.846], ["O", 0.7946, 0.5222, 0.9045], ["O", 0.4927, 0.3443, 0.8999], ["Ti", 0.0922, 0.2451, 0.7529], ["Ti", 0.9993, 0.1633, 0.8162], ["O", 0.0948, 0.6662, 0.902], ["O", 0.992, 0.539, 0.7277], ["O", 0.3369, 0.1528, 0.9613], ["Ti", 0.3793, 0.7027, 0.8222], ["O", 0.2145, 0.4315, 0.7338], ["Ti", 0.7871, 0.0061, 0.7019], ["Ti", 0.8363, 0.8618, 0.932], ["O", 0.237, 0.6153, 0.8555], ["N", 0.3174, 0.6819, 0.6735], ["Ti", 0.1752, 0.6659, 0.9413], ["Zr", 0.2842, 0.8151, 0.8753], ["Ti", 0.674, 0.8499, 0.7575], ["Zr", 0.3399, 0.3193, 0.9335], ["Zr", 0.4089, 0.3522, 0.8137], ["O", 0.0264, 0.3433, 0.9038], ["Ti", 0.6473, 0.0358, 0.837], ["Ti", 0.7745, 0.4942, 0.8124], ["Ti", 0.1862, 0.3821, 0.8813], ["O", 0.8585, 0.1775, 0.9608], ["Ti", 0.3333, 0.8452, 0.6945], ["N", 0.9631, 0.8457, 0.8969], ["Ti", 0.4799, 0.643, 0.9366], ["O", 0.0916, 0.8653, 0.7317], ["O", 0.4903, 0.0016, 0.6718], ["N", 0.4504, 0.2836, 0.7257], ["O", 0.1799, 0.8405, 0.6725], ["O", 0.3834, 0.0137, 0.7236], ["O", 0.8297, 0.6673, 0.962], ["N", 0.487, 0.5011, 0.96], ["N", 0.8465, 0.0057, 0.9077], ["O", 0.5063, 0.0196, 0.9631], ["O", 0.3685, 0.8342, 0.9171], ["Ti", 0.7982, 0.8593, 0.8685], ["O", 0.6695, 0.8328, 0.6733], ["O", 0.6686, 0.3348, 0.6717], ["O", 0.1801, 0.1622, 0.727], ["O", 0.6508, 0.8695, 0.8501], ["O", 0.3118, 0.0289, 0.897], ["O", 0.3306, 0.4447, 0.7846], ["O", 0.961, 0.9926, 0.8445], ["O", 0.8379, 0.1618, 0.8349], ["O", 0.7893, 0.9971, 0.7845], ["O", 0.6739, 0.3448, 0.9625], ["O", 0.752, 0.351, 0.7872], ["O", 0.25, 0.9282, 0.7797], ["Ti", 0.9799, 0.1837, 0.9288], ["Ti", 0.3519, 0.9801, 0.9393], ["N", 0.4955, 0.497, 0.6764], ["O", 0.5945, 0.1237, 0.8674], ["O", 0.9842, 0.2841, 0.784], ["N", 0.8096, 0.8503, 0.7247], ["Ti", 0.6406, 0.6393, 0.7029], ["Ti", 0.3569, 0.5981, 0.7613], ["Ti", 0.5193, 0.1827, 0.7004], ["O", 0.927, 0.174, 0.7299], ["O", 0.9793, 0.9917, 0.9605], ["O", 0.7651, 0.6692, 0.856], ["N", 0.4236, 0.206, 0.7811], ["N", 0.3343, 0.1365, 0.8407], ["Ti", 0.2855, 0.0874, 0.7478], ["O", 0.6147, 0.4912, 0.7919], ["O", 0.1096, 0.1362, 0.7855], ["O", 0.6635, 0.8152, 0.9607], ["Zr", 0.7696, 0.1724, 0.7651], ["Zr", 0.1507, 0.5172, 0.6993], ["Zr", 0.108, 0.715, 0.7585], ["N", 0.1643, 0.2072, 0.9013], ["N", 0.651, 0.9774, 0.7326], ["O", 0.1767, 0.3529, 0.6734], ["O", 0.2726, 0.7089, 0.7299]]}, "definitions": "The barrier for holes is the channel's valence edge less the insulator's, and that for electrons is the insulator's conduction edge less the channel's. By our own rule, the glass's valence edge passes over one filled level for every 20 anions, which in oxides usually puts it 0.2 to 0.7 eV under the highest, and with nitrogen can put it further. Its conduction edge passes over up to as many empty levels that are spread over fewer than ten atoms.", "run_times": ["r²SCAN and HSE06 on the channel's crystal (8 atoms): 8 s on 16 vCPUs (Intel Xeon).", "melt, quench and vibrations of the glass with PET-MAD, 6 runs (107 atoms): 1,417 to 2,162 s each on 4 vCPUs (AMD EPYC).", "r²SCAN relaxation of the glass in the DFT code, 6 runs (107 atoms): 285 to 845 s each on 16 vCPUs (Intel Xeon).", "levels of the glass in the DFT code, once with HSE06 and twice with dielectric-dependent PBE0, 6 runs (107 atoms): 449 to 634 s each on 16 vCPUs (Intel Xeon).", "melt and quench of the insulator on the channel with PET-MAD, 10 runs (277 atoms): 744 to 2,026 s each on 16 vCPUs (AMD EPYC).", "r²SCAN relaxation of the stack in the DFT code, 10 runs (373 atoms): 238 to 702 s each on 16 vCPUs (Intel Xeon)."]}